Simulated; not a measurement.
{"formula": "K3Si(NO3)F6", "space_group": "P6_3/mmc", "property": "Seebeck coefficient against doping and temperature", "of": {"carriers": "holes"}, "method": {"name": "Boltzmann equation at a constant relaxation time, on HSE06's bands with spin–orbit coupling, as our own script fitted them to its levels and r²SCAN's", "program": "The DFT code and BoltzTraP2 26.3.1", "known_error": "In our only tests with gaps over 1 eV in r²SCAN, on three oxides and TiCoSb, whose gaps reach 2.2 eV, it fell short of all 14 measured coefficients, typically by a third. Our checks add no k-points between the lines that a note describes, so a value can occasionally be off by several times what they show, above all where many bands cross near an edge, as in a supercell."}, "notes": ["Each mass is that of one parabolic band with as many holes and the same conductivity or Seebeck coefficient.", "While one sign of carrier conducts, the coefficient depends on how the relaxation time changes with energy, and not on its length. The second set of values has scattering in proportion to the density of states, which in doped crystals missed measurements by more, nearly always falling short, and sometimes had the wrong sign.", "The highest power factor is sought among the dopings of 10¹⁷ to 10²¹ per cm³ that give the coefficient the carriers' own sign, and leave the Fermi level within 0.5 eV of the gap.", "Doping only moves the Fermi level in the static crystal's bands, which is crude at 10²¹ per cm³. Phonon drag and polarons are left out, and whether the crystal can be so doped or so heated isn't calculated.", "The remaining notes are on the crystal's structure and ground state.", "The gap in r²SCAN is typically 20 to 30% too narrow, by our tests."], "caution": "Some of these results are doubtful; see the notes after them.", "values": {"net_doping_per_cm3": [1e+18, 1e+19, 1e+20, 1e+21], "seebeck_coefficient_microvolt_per_K": {"300 K": [693, 495, 297, 102], "600 K": [740, 542, 343, 141], "900 K": [759, 561, 362, 158]}, "seebeck_coefficient_with_scattering_by_density_of_states_microvolt_per_K": {"300 K": [678, 480, 281, 81], "600 K": [720, 522, 323, 118], "900 K": [741, 543, 344, 138]}, "seebeck_coefficient_by_axis_microvolt_per_K": {"a": {"300 K": [693, 495, 297, 102], "600 K": [740, 542, 343, 141], "900 K": [759, 561, 362, 158]}, "c": {"300 K": [null, null, null, null], "600 K": [null, null, null, null], "900 K": [null, null, null, null]}}, "conductivity_over_relaxation_time_1e18_per_ohm_m_s": {"300 K": [0.0053, 0.053, 0.53, 4.6], "600 K": [0.0038, 0.038, 0.38, 3.3], "900 K": [0.0027, 0.027, 0.27, 2.3]}, "conductivity_over_relaxation_time_by_axis_1e18_per_ohm_m_s": {"a": {"300 K": [0.008, 0.08, 0.79, 6.9], "600 K": [0.0057, 0.057, 0.57, 4.9], "900 K": [0.004, 0.04, 0.4, 3.5]}, "c": {"300 K": [null, null, null, null], "600 K": [null, null, null, null], "900 K": [null, null, null, null]}}, "fermi_level_below_the_valence_band_top_eV": {"300 K": [-0.16, -0.1, -0.04, 0.05], "600 K": [-0.36, -0.24, -0.12, 0.01], "900 K": [-0.58, -0.41, -0.23, -0.03]}, "conductivity_mass_in_electron_masses": {"300 K": [5.3, 5.3, 5.4, 6.1], "600 K": [7.4, 7.4, 7.5, 8.7], "900 K": [10, 10, 11, 12]}, "seebeck_mass_in_electron_masses": {"300 K": [4.7, 4.7, 4.6, 3.7], "600 K": [3.4, 3.4, 3.3, 2.8], "900 K": [2.6, 2.6, 2.6, 2.2]}, "highest_power_factor_over_relaxation_time_1e10_W_per_m_K2_s": {"300 K": 6.4, "600 K": 7.3, "900 K": 6.2}, "doping_at_that_power_factor_per_cm3": {"300 K": 4e+20, "600 K": 5e+20, "900 K": 6e+20}, "seebeck_coefficient_at_that_power_factor_microvolt_per_K": {"300 K": 178, "600 K": 196, "900 K": 200}, "gap_of_these_bands_eV": 5.58}, "structure": {"cell": {"a": 5.588, "c": 14.282}, "sites": [["K", "2b", 0, 0, 0.25], ["K", "4f", "1/3", "2/3", 0.5902], ["Si", "2a", 0, 0, 0], ["N", "2c", "1/3", "2/3", 0.25], ["O", "6h", 0.4629, 0.9258, 0.25], ["F", "12k", 0.1431, 0.2862, 0.0684]], "relaxed_in": "r²SCAN", "starting_structure": "a calculated one from the Materials Project"}, "ground_state": {"method": "r²SCAN", "program": "dft", "energy_above_hull_meV_per_atom": 0, "magnetic_order": "none"}, "notes_on_the_results": {"notes": ["The holes are so heavy that they may hop rather than move in bands, which the calculation assumes.", "The bands are r²SCAN's, corrected by a fit to HSE06's own levels at 21 k-points. Near the edges the fit misses a point that is left out of it by about 3 meV, on average.", "The bands have a gap of 5.58 eV, against a gap of 4.07 eV in r²SCAN with spin–orbit coupling.", "The sums count the calculated bands' states within 1.2 eV of the band edges, with BoltzTraP2's limit on the Fermi function's argument (fd._FD_XMAX) set to 60. For the second set, our script finds the mean squared velocity at each energy in bins of 0.005 meV, on up to eight randomly shifted k-meshes.", "BoltzTraP2 interpolated the bands from 56 k-points that symmetry leaves distinct, and misses further points near the edges by about 1 meV. The crystal's lattice planes lie up to 14.3 Å apart, so each k-point near a band edge was put on a line of 12 across the zone, at right angles to those planes. As a check, the sums were repeated with lines of half as many, and with a Fourier series that is smoother from one line to the next, each time with other random shifts. That changes the given tables of Seebeck coefficients and conductivities by 4% or less, with a coefficient's size taken as at least 86 μV/K and at most 500. Any that it changes by over 5%, or doesn't give, is null, as is an axis's coefficient wherever its conductivity is. So is any mass or power factor that rests on one, or itself changes by over 10%, or whose best doping isn't settled. The values along an axis are null wherever it conducts under 2% as well as the best, since the fit's errors of a few meV can exceed the bands' own dispersion along it.", "The values without an axis are for grains of all orientations side by side. It can conduct under 5% as well along c as it does at best, so the coefficient there is of little use."]}, "run_times": {"this_property": ["r²SCAN+SOC single point with band energies, 3 runs (28 atoms, 32 k-points): from 13 s (bands at 6 k-points) to 22 s (bands at 20 k-points) on 16 vCPUs (Intel Xeon), summing to 55 s.", "Gaussian-process model of a hybrid's correction to the bands, 2 runs: 1 s each on 4 vCPUs (Intel Xeon).", "HSE06+SOC single point with band energies, 3 runs (28 atoms, 18 k-points, bands at 5 k-points, light settings): 1.7 to 2.5 min each on 32 vCPUs (Intel Xeon), summing to 6.3 min.", "r²SCAN+SOC single point with band energies (28 atoms, 32 k-points, bands at 46 k-points): 41 s on 16 vCPUs (Intel Xeon).", "BoltzTraP2, band interpolation and Boltzmann transport, 3 runs (28 atoms, 4 bands): from 6 s (56 irreducible k-points) to 8 s (32 irreducible k-points) on 4 vCPUs (AMD EPYC), summing to 21 s.", "Together these used 3.8 vCPU-hours."]}}